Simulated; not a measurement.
{"formula": "Y2AgSi", "space_group": "Amm2", "property": "Bader charges", "method": {"name": "r²SCAN, with Bader's analysis of the density", "program": "our DFT code", "known_error": "In our tests on over 100 crystals, our DFT code's and VASP's mean charges of an element differed by 0.01 e in the median, and by about 0.3 e at most, in perchlorates, where our DFT code's match a calculation with all the electrons."}, "notes": ["A Bader charge is not an oxidation state: in a salt it's usually smaller, and in an alloy it also counts how the atoms share the space.", "Our own script averages the atoms' charges, and gives any maximum of the density on a bond between two like atoms of a non-metal or metalloid to those atoms.", "Electrons between the atoms, as in an electride, count as an atom's unless the density has a maximum there."], "values": {"mean_charges_e": {"Y": 1.66, "Ag": -1.58, "Si": -1.75}, "mean_basin_volumes_Å3": {"Y": 17.1, "Ag": 30.3, "Si": 30.6}}, "structure": {"cell": {"a": 4.247, "b": 4.11, "c": 10.911}, "sites": [["Y", "2a", 0, 0, 0], ["Y", "2b", 0.5, 0, 0.2781], ["Ag", "2a", 0, 0, 0.7128], ["Si", "2b", 0.5, 0, 0.557]], "relaxed_in": "r²SCAN", "starting_structure": "a calculated one from the Alexandria database"}, "ground_state": {"method": "r²SCAN", "program": "our DFT code", "energy_above_hull_meV_per_atom": 42, "magnetic_order": "none"}, "run_times": {"this_property": ["Our DFT code, r²SCAN single point with Bader charges (4 atoms, 2,160 k-points): 49 s on 4 vCPUs (Intel Xeon)."]}}